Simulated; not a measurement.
{"formula": "SrGdCuTe2S", "space_group": "Cmcm", "property": "orbital make-up of the electronic states", "method": {"name": "r²SCAN+rVV10, with Löwdin's projections of the states", "program": "our DFT code", "known_error": "In our tests on 61 crystals, our DFT code and VASP agreed within 0.05 eV on a centre and 1 point on a share nine times in ten, but another choice of orbitals often changes a share by 10 to 60% of itself, and typically moves a centre by 0.1 eV, or by 0.3 for an early metal's d and 0.7 for a metal's p."}, "notes": ["Our DFT code projects the states on free atoms' orbitals, made orthogonal by Löwdin's method, and our own script averages over energy, so counts and shares are approximate.", "A shell's centre is the mean energy of the middle 80% of its filled states, over all its element's atoms, and its marks are the means around their 10% and 90% points. Its count includes its share of the bonds, so a formally empty shell has one too.", "r²SCAN puts Gd's filled 4f states about 3 eV too high, and its empty ones too low.", "Energies are from the valence-band top, and states are counted down to −12 eV, or −17 for Gd 5d, Te 5s, Te 5p and S 3p. A shell may have gaps between its marks, so its centre is a mean and needn't be a level. Weight in a distant band can pull a mark far out, and the centre too.", "The shares of the highest filled and the lowest empty state are means over any states that are degenerate with them. Those within 0.3 eV can differ, since a flatter band nearby can outweigh that state.", "The rest of the states lies in shells that aren't named, such as most elements' outer s, or in no orbital, as between the atoms. Most metals' empty p shells aren't projected on, so their neighbours' counts and shares take in part of that weight.", "The empty d shell of Sr is projected on for the shares, and not for the counts.", "The d shells of Sr and Gd are wide enough to take in part of the neighbours' states, so their weight in the filled states can be too high.", "These states are calculated without spin–orbit coupling, which would split Gd 4f and Te 5p.", "The remaining notes are on the crystal's structure and ground state.", "Without spin–orbit coupling, a narrow gap in r²SCAN+rVV10 of a compound of Sb, Te, Hg or Tl can be too wide as well as too narrow.", "With spin–orbit coupling a gap in r²SCAN+rVV10 is usually too narrow, so it needn't be nearer the real one than the gap without.", "r²SCAN+rVV10 can choose the wrong magnetic order, or give one to a crystal that really has none."], "caution": "The crystal's structure or ground state is in some doubt; see the notes after the results.", "values": {"filled_shells": {"Gd 5d": {"electrons_per_atom": 2.0, "centre_eV": null, "lower_mark_eV": null, "upper_mark_eV": -1.1}, "Gd 4f": {"electrons_per_atom": 7.1, "centre_eV": -5.23, "lower_mark_eV": -5.3, "upper_mark_eV": -5.2}, "Cu 3d": {"electrons_per_atom": 9.8, "centre_eV": -2.2, "lower_mark_eV": -3.5, "upper_mark_eV": -1.0}, "Te 5s": {"electrons_per_atom": 1.8, "centre_eV": -10.88, "lower_mark_eV": -11.3, "upper_mark_eV": -8.9}, "Te 5p": {"electrons_per_atom": 4.8, "centre_eV": -2.4, "lower_mark_eV": -4.1, "upper_mark_eV": -0.8}, "S 3p": {"electrons_per_atom": 5.0, "centre_eV": -3.64, "lower_mark_eV": -5.0, "upper_mark_eV": -1.3}}, "shares_within_0.3_eV_of_the_valence_band_top_percent": {"Te 5p": 58, "Cu 3d": 20, "S 3p": 12, "Gd 5d": 3, "Gd 4f": 3, "Sr 4d": 1, "the rest": 3}, "shares_within_0.3_eV_of_the_conduction_band_bottom_percent": {"Gd 5d": 57, "Sr 4d": 20, "Te 5p": 7, "Cu 3d": 4, "S 3p": 3, "Gd 4f": 2, "the rest": 7}, "shares_of_the_highest_filled_state_percent": {"Te 5p": 67, "Cu 3d": 17, "S 3p": 12, "Gd 4f": 1, "Sr 4d": 1, "the rest": 1}, "shares_of_the_lowest_empty_state_percent": {"Gd 5d": 57, "Sr 4d": 23, "Cu 3d": 6, "Te 5p": 4, "S 3p": 4, "the rest": 6}}, "structure": {"cell": {"a": 4.206, "b": 14.262, "c": 10.553}, "sites": [["Sr", "4c", 0, 0.2798, 0.25], ["Gd", "4a", 0, 0, 0], ["Cu", "4c", 0, 0.5218, 0.25], ["Te", "8f", 0, 0.3527, 0.5674], ["S", "4c", 0, 0.9357, 0.25]], "relaxed_in": "r²SCAN+rVV10", "starting_structure": "a calculated one from the Open Quantum Materials Database"}, "ground_state": {"method": "r²SCAN+rVV10", "program": "our DFT code", "energy_above_hull_meV_per_atom": 27, "magnetic_order": "antiferromagnetic", "kind_of_order_is_decided_in_this_method": false}, "notes_on_the_results": {"notes": ["Part of Gd 5d lies far down, among the s bands, which pull its lower mark down to −10.4 eV, and can pull its centre too, which comes out at −3.48 eV, so neither is given as a value.", "The remaining notes are on the crystal's structure and ground state.", "The magnetic order is undecided, since the lowest states are too close to rank with confidence.", "The gap depends on the order: in r²SCAN+rVV10 and on the same k-points, another state, with a net moment of 7.0 μB per formula unit, has a gap that is 0.18 eV narrower."]}, "run_times": {"this_property": ["Our DFT code, r²SCAN+rVV10 single point with density of states, 2 runs (12 atoms, 147 k-points, 1,176-point k-mesh for the density of states, spin-polarised): 4.6 min each on 16 vCPUs (Intel Xeon).", "Of these, the runs added for the analysis of the shells (methods run: r²SCAN+rVV10) used 73 vCPU-minutes.", "Of these, the runs added for the analysis of the band edges (methods run: r²SCAN+rVV10) used 74 vCPU-minutes.", "A calculation may also rest on runs that weren't added for it."]}}